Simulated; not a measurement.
{"formula": "Sr2SnSeS3", "space_group": "Ama2", "property": "Pockels effect", "method": {"name": "r²SCAN perturbation theory for χ⁽²⁾, the Raman tensors and the Born charges, and r²SCAN+rVV10 finite displacements for the vibrations at Γ, in a clamped cell at 0 K and at low optical frequency", "program": "The DFT code, with our own scripts for combining those by Veithen, Gonze and Ghosez's formula", "known_error": "In our tests on ten bulk crystals with gaps over 1.5 eV in r²SCAN, a main entry was typically 16% from the measured one and 0.6 to 1.3 times it, but three or four times off against films of AlN and GaN, and other entries were rougher."}, "notes": ["r is in Voigt's notation, with x, y and z along a, b and c. Symmetry gives the entries that aren't listed, and all change sign in the inverted crystal.", "Each largest value is over all polarisations of the light and directions of the field. The field's sense, which isn't given, is the one that makes r positive, and its parts' signs follow that.", "A field E changes the refractive index n by −n³rE/2.", "Where a cation has a lone pair, as Pb, Bi and Sn can, r²SCAN can greatly overstate the polar distortion, as it did in PbTiO₃ and Sn₂P₂S₆.", "The values leave out spin–orbit coupling.", "The remaining notes are on the crystal's structure and ground state.", "The gap in r²SCAN+rVV10 is typically 20 to 30% too narrow, by our tests."], "values": {"largest_r_pm_per_V": 3.83, "largest_n3r_pm_per_V": 43.5, "largest_n3r_over_the_permittivity_along_the_field_pm_per_V": 3.93, "of_the_largest_r": {"light_polarised": "at θ = 48° from z and φ = 90° from x", "field": "at θ = 57° from z and φ = 90° from x", "electrons_part_pm_per_V": 2.97, "ions_part_pm_per_V": 0.87, "clamped_permittivity_along_the_field": 11.1, "vibrations_that_give_most": [{"frequency_cm-1": 79, "part_pm_per_V": -0.86, "kinetic_energy": "73% on Sr and 14% on Sn"}, {"frequency_cm-1": 172, "part_pm_per_V": 0.81, "kinetic_energy": "63% on S, 18% on Se and 17% on Sr"}, {"frequency_cm-1": 130, "part_pm_per_V": 0.51, "kinetic_energy": "53% on Sr, 19% on S, 16% on Sn and 11% on Se"}]}, "r_pm_per_V": {"r42": 3.24, "r23": 2.56, "r13": -2.49, "r51": -1.61, "r33": 1.47}, "electrons_parts_pm_per_V": {"r42": 2.4, "r23": 2.45, "r13": -1.77, "r51": -1.69, "r33": 0.93}, "ions_parts_pm_per_V": {"r42": 0.84, "r23": 0.11, "r13": -0.72, "r51": 0.08, "r33": 0.54}, "refractive_indices_for_light_polarised": {"along a": 2.209, "along b": 2.237, "along c": 2.26}}, "structure": {"cell": {"a": 9.982, "b": 10.459, "c": 7.426}, "sites": [["Sr", "4a", 0, 0, 0], ["Sr", "4b", 0.25, 0.1976, 0.4287], ["Sn", "4b", 0.25, 0.2711, 0.9441], ["Se", "4b", 0.25, 0.0567, 0.7784], ["S", "4b", 0.25, 0.4383, 0.7232], ["S", "8c", 0.0549, 0.2684, 0.1337]], "relaxed_in": "r²SCAN+rVV10", "starting_structure": "a calculated one, made by putting other elements into a structure from the Materials Project or the Crystallography Open Database and relaxing it with the learned potential PET-OMat"}, "ground_state": {"method": "r²SCAN+rVV10", "program": "dft", "energy_above_hull_meV_per_atom": 42, "magnetic_order": "none"}, "notes_on_the_results": {"notes": ["The electrons' response keeps r²SCAN's own gap, which is about 2.7 eV on its k-mesh, though a mesh can miss the band edges. The cell is clamped, as above its acoustic resonances, so the part that a piezoelectric strain adds is left out.", "The product n³r is largest for about the same light and field as r.", "The ratio of n³r to the clamped permittivity along the field is largest for about the same light and field as r."]}, "run_times": {"this_property": ["r²SCAN DFPT Raman tensors and χ⁽²⁾ with their ground state (14 atoms, 48 k-points, further k-points of its own for the field's response): 1.8 min on 16 vCPUs (Intel Xeon).", "r²SCAN+rVV10 finite-difference Γ-point phonons with their ground state (14 atoms, 48 k-points): 1.8 min on 16 vCPUs (AMD EPYC).", "r²SCAN DFPT permittivity and Born charges with their ground state (14 atoms, 48 k-points, further k-points of its own for the field's response): 13 s on 16 vCPUs (AMD EPYC).", "Together these used 60 vCPU-minutes."]}}